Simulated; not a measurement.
{"formula": "CsPb2GaF8", "space_group": "P-1", "property": "refractive index and optical absorption", "method": {"name": "r²SCAN by independent particles, moved to HSE06's gap, without excitons, local fields, phonons or spin–orbit coupling", "program": "dft", "known_error": "In our tests on 54 crystals with direct gaps over 1.2 eV, it missed the refractive index measured below the gap by 3% on average, while Abbe numbers were about a quarter too high, and absorption near the edge was often only half the measured."}, "notes": ["If p, d or f levels of Pb form a band edge, spin–orbit coupling mixes them, which can brighten a weak or forbidden transition, though not one that parity forbids, and can shrink the spread between polarisations.", "The onsets share the error of HSE06's gap. In our tests on ten halides of Tl or Pb, HSE06 without spin–orbit coupling missed the measured gap by 0.3 eV on average, either way.", "In our tests on five halides of Tl or Pb, HSE06's gap with the coupling was 0.4 to 1.0 eV narrower than the measured one.", "Coordinates of k are in the reciprocal axes of the conventional cell.", "The remaining notes are on the crystal's structure and ground state.", "Without spin–orbit coupling, the gap in r²SCAN of a halide of Tl or Pb is typically about 10% too narrow.", "With spin–orbit coupling a gap in r²SCAN is usually too narrow, so it needn't be nearer the real one than the gap without."], "caution": "Some of these results are doubtful; see the notes after them.", "values": {"refractive_index_at_long_wavelengths": 1.66, "electronic_permittivity": 2.75, "refractive_index_at_589_nm": 1.68, "refractive_index_at_589_nm_by_polarisation": {"at 20° from a": 1.66, "at 23° from b": 1.68, "nearly perpendicular to the ab plane": 1.7}, "birefringence_at_long_wavelengths": 0.034, "birefringence_at_589_nm": 0.035, "abbe_number": 44, "onset_of_direct_absorption_at_1_per_μm_eV": 5.97, "onset_above_band_gap_eV": 0.26, "onset_of_direct_absorption_at_10_per_μm_eV": 6.44, "direct_absorption_at_589_nm_per_μm": 0, "efficiency_of_an_ideal_solar_cell_0.5_μm_thick_by_direct_absorption_percent": 0.0}, "structure": {"cell": {"a": 5.268, "b": 5.542, "c": 7.574, "alpha": 84.32, "beta": 67.7, "gamma": 84.28}, "sites": [["Cs", "1a", 0, 0, 0], ["Pb", "2i", 0.402, 0.4793, 0.2761], ["Ga", "1b", 0, 0, 0.5], ["F", "2i", 0.0676, 0.2715, 0.6055], ["F", "2i", 0.2187, 0.7878, 0.6018], ["F", "2i", 0.2415, 0.4925, 0.0352], ["F", "2i", 0.3198, 0.0612, 0.2709]], "relaxed_in": "r²SCAN", "starting_structure": "a calculated one from the Alexandria database"}, "ground_state": {"method": "r²SCAN", "program": "dft", "energy_above_hull_meV_per_atom": 41, "magnetic_order": "none"}, "notes_on_the_results": {"notes": ["Every transition is moved up by 0.81 eV, which makes the least direct gap 5.72 eV, as in HSE06. That is also its band gap.", "The transition across r²SCAN's least direct gap, at the zone-boundary point k = (0, 0.5, 0), is forbidden or nearly so: its Kane energy 2|p|²/m is under 0.01 eV. The first transition at that point whose mean Kane energy is 1 eV or more lies 0.67 eV higher.", "Some polarisation reaches 1 per μm at 5.86 eV, and at 6.60 eV all of them do, a spread of 0.74 eV. The first polarisation lies nearly perpendicular to the ac plane and the last at 27° from a, 82° apart.", "Up to 13 eV, the mean ε₂, smoothed by 0.1 eV, has peaks of 3.6 at 7.2 eV and 3.4 at 8.3 eV.", "Spin–orbit coupling, which is left out, narrows the least direct gap by 0.32 eV, and may move the onsets by as much."]}, "run_times": {"this_property": ["HSE06 single point with band energies (12 atoms, 32 k-points, bands at 5 k-points): 13 s on 16 vCPUs (Intel Xeon).", "r²SCAN single point with independent-particle optics (12 atoms, 90 k-points, 45-point k-mesh for the optics, 95 bands, k·p interpolation between the k-points): 36 s on 4 vCPUs (AMD EPYC).", "r²SCAN single point with independent-particle optics (12 atoms, 90 k-points, 1 k-point for the optics, 26 empty bands): 15 s on 4 vCPUs (AMD EPYC).", "Together these used 6.9 vCPU-minutes."]}}